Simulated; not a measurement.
{"material": "amorphous Al₀.₈Tm₀.₂O₁.₅ on GaAs", "family": "amorphous insulators on silicon, germanium and other cubic channels", "design": {"channel": "GaAs", "host": "Al", "guest": "Tm", "share": 0.2, "nitrogen": 0}, "what": "one periodic stack of amorphous Al₀.₈Tm₀.₂O₁.₅ and GaAs(001), with two interfaces", "formula": "Al48Ga48Tm12As40O102", "method": "A stack is periodic, with two abrupt interfaces on GaAs(001), and has no native oxide, interlayer, hydrogen or fixed charge. Both of the channel's faces end in Ga. The insulator has just enough extra anions to take the electrons of the faces' cut bonds. The insulator was melted and quenched between the faces by the learned potential PET-MAD, with every mass set to 25 u, under restraints that keep the channel whole, its back bonds free of anions, the anions apart and the film unpolarised. Then r²SCAN relaxed it for up to about eight steps at one k-point, with the channel's inner planes held, and lined up the two sides by the potentials at their atoms. The insulator's edges are medians over 6 cells of the glass alone, which PET-MAD quenched and r²SCAN relaxed. They are from PBE0 with 1/ε∞ of exact exchange, in one snapshot of PET-MAD's zero-point and 300 K vibrations. The channel's edges are HSE06's at r²SCAN's lattice, with the valence edge raised as spin–orbit coupling raises r²SCAN's. The code is our DFT code, but for the channel's lattice and spin–orbit shift and the glass's ε∞, which are VASP's.", "check_against_measurements": {"summary": "This method failed its check, against internal photoemission from one group on 12 channels and photoemission from seven groups on silicon. Between channels, a change in the insulator's conduction edge over the channel's valence edge was 0.68 eV off (root mean square), where 0.5 was allowed and predicting no change gives 0.70. A change of insulator was 0.69 eV off for electrons, against 0.64, and 0.87 for holes, against 0.92. Without silica, both were about twice as far off as predicting no change. Against internal photoemission, the conduction edges of insulators other than silica lay 0.5 eV too low on silicon, on average, and 0.5 eV too high on germanium. Barriers for holes were 0.7 eV too high on average, and Al₂O₃'s and HfO₂'s on silicon 0.9 to 2.3 eV too high. Nine of the alloy channels weren't compared, SiGe among them. The channel's gap, which the barrier for electrons subtracts, is unchecked, as are the density, the permittivity and the bonds.", "properties": {}}, "known_limit": "Where our DFT code holds a lanthanide's 4f shell in the core, it uses pslibrary's PAW files with an added f projector. That projector was set by agreement with VASP, so a repeat in VASP isn't wholly independent.", "caveats": ["The potential feels no long-range field, and it sets where the ions near the interface end up, and so the interface's dipole. Melting eight pairs again in r²SCAN moved their mean barriers by up to 0.7 eV, and the standard errors leave that out.", "A stack has a gap if r²SCAN gives it over 0.3 eV at its one k-point. The others are averaged in, and the mean is unsound if they are the majority.", "The learned potential treated Tm as Lu. DFT has Tm with its 4f shell in the core, so the edges leave out any 4f levels.", "By our own rule, a cell is partly crystallised if its cations' strongest Bragg peak is over half a perfect crystal's. Glassy ones have 0.15 to 0.4 of it, and some lie between.", "The hybrid's gaps of these glasses can miss those of real films by about 2 eV either way. Silica's is 9.9 eV against a measured 8.9 (Afanas'ev and Stesmans, 2000)."], "against_photoemission": "This very pair wasn't compared. In the check's Al₂O₃ on GaAs, the insulator's conduction edge over the channel's valence edge is 0.12 eV below one group's measured value, and the barrier for holes is 1.19 eV above what follows from that group's gap of the insulator. This design may miss by another amount.", "this_stack": {"electron_barrier_ev": 2.686, "hole_barrier_ev": 2.999, "r2scan_gap_at_one_k_point_ev": 1.749}, "mean_of_all_stacks": {"electron_barrier_ev": 2.461, "hole_barrier_ev": 3.223, "percent_with_a_gap": 100.0}, "partly_crystallised": false, "strongest_bragg_peak_of_the_cations": 0.165, "mean_atom_of_the_channel_faces": {"bonds_to_insulator_anions": 2.0, "bonds_to_insulator_cations": 0.25, "bonds_along_the_face": 0.0, "share_with_under_four_bonds": 0.0}, "largest_force_left_ev_angstrom": 0.093, "quench_ps": 13.8, "structure_from_learned_potential": {"lattice_angstrom": [[11.336, 0.0, 0.0], [0.0, 11.336, 0.0], [0.0, 0.0, 31.604]], "sites_fractional": [["Ga", 0.9939, 0.9884, 0.4593], ["Ga", 0.2693, 0.2939, 0.4486], ["Ga", 0.9774, 0.4939, 0.4404], ["Ga", 0.2985, 0.7831, 0.4444], ["Ga", 0.49, 0.0029, 0.4454], ["Ga", 0.78, 0.2827, 0.4636], ["Ga", 0.5066, 0.4938, 0.4405], ["Ga", 0.7543, 0.8016, 0.4502], ["As", 0.1295, 0.3904, 0.4011], ["As", 0.3719, 0.1411, 0.4053], ["As", 0.1288, 0.8788, 0.4087], ["As", 0.3913, 0.6351, 0.4003], ["As", 0.6444, 0.368, 0.4054], ["As", 0.8867, 0.1377, 0.4137], ["As", 0.6264, 0.8941, 0.4004], ["As", 0.8599, 0.6411, 0.4045], ["Ga", 0.0046, 0.2525, 0.3606], ["Ga", 0.2495, 0.0057, 0.3609], ["Ga", 0.0023, 0.7531, 0.3607], ["Ga", 0.2564, 0.5104, 0.3571], ["Ga", 0.5058, 0.2521, 0.3595], ["Ga", 0.7621, 0.015, 0.3604], ["Ga", 0.5114, 0.7586, 0.3562], ["Ga", 0.7518, 0.5041, 0.3586], ["As", 0.125, 0.125, 0.3139], ["As", 0.375, 0.375, 0.3139], ["As", 0.125, 0.625, 0.3139], ["As", 0.375, 0.875, 0.3139], ["As", 0.625, 0.125, 0.3139], ["As", 0.875, 0.375, 0.3139], ["As", 0.625, 0.625, 0.3139], ["As", 0.875, 0.875, 0.3139], ["Ga", 0.0, 0.0, 0.269], ["Ga", 0.25, 0.25, 0.269], ["Ga", 0.0, 0.5, 0.269], ["Ga", 0.25, 0.75, 0.269], ["Ga", 0.5, 0.0, 0.269], ["Ga", 0.75, 0.25, 0.269], ["Ga", 0.5, 0.5, 0.269], ["Ga", 0.75, 0.75, 0.269], ["As", 0.125, 0.375, 0.2242], ["As", 0.375, 0.125, 0.2242], ["As", 0.125, 0.875, 0.2242], ["As", 0.375, 0.625, 0.2242], ["As", 0.625, 0.375, 0.2242], ["As", 0.875, 0.125, 0.2242], ["As", 0.625, 0.875, 0.2242], ["As", 0.875, 0.625, 0.2242], ["Ga", 0.0, 0.25, 0.1793], ["Ga", 0.25, 0.0, 0.1793], ["Ga", 0.0, 0.75, 0.1793], ["Ga", 0.25, 0.5, 0.1793], ["Ga", 0.5, 0.25, 0.1793], ["Ga", 0.75, 0.0, 0.1793], ["Ga", 0.5, 0.75, 0.1793], ["Ga", 0.75, 0.5, 0.1793], ["As", 0.125, 0.125, 0.1345], ["As", 0.375, 0.375, 0.1345], ["As", 0.125, 0.625, 0.1345], ["As", 0.375, 0.875, 0.1345], ["As", 0.625, 0.125, 0.1345], ["As", 0.875, 0.375, 0.1345], ["As", 0.625, 0.625, 0.1345], ["As", 0.875, 0.875, 0.1345], ["Ga", 0.9933, 0.005, 0.0916], ["Ga", 0.252, 0.247, 0.0894], ["Ga", 0.9999, 0.5056, 0.0899], ["Ga", 0.2474, 0.7559, 0.0893], ["Ga", 0.4945, 0.0048, 0.0875], ["Ga", 0.7446, 0.2495, 0.09], ["Ga", 0.5025, 0.5043, 0.0883], ["Ga", 0.7492, 0.7471, 0.0882], ["As", 0.1298, 0.3819, 0.0464], ["As", 0.3582, 0.1199, 0.0387], ["As", 0.109, 0.8764, 0.0476], ["As", 0.3853, 0.6463, 0.0423], ["As", 0.6234, 0.3713, 0.0436], ["As", 0.867, 0.1228, 0.0449], ["As", 0.6242, 0.8787, 0.0449], ["As", 0.8767, 0.6205, 0.0425], ["Ga", 0.9967, 0.2551, 0.0069], ["Ga", 0.1839, 0.0181, 0.9976], ["Ga", 0.9899, 0.7585, 0.9978], ["Ga", 0.282, 0.4922, 0.0086], ["Ga", 0.4749, 0.2669, 0.0002], ["Ga", 0.7704, 0.97, 0.999], ["Ga", 0.5298, 0.7482, 0.993], ["Ga", 0.7843, 0.4595, 0.0021], ["Al", 0.116, 0.5536, 0.595], ["O", 0.2696, 0.8818, 0.555], ["Tm", 0.018, 0.4636, 0.7128], ["O", 0.8852, 0.4037, 0.4816], ["O", 0.6727, 0.9981, 0.8046], ["O", 0.3882, 0.4869, 0.5548], ["Al", 0.6033, 0.1388, 0.533], ["O", 0.284, 0.8214, 0.8957], ["Al", 0.8246, 0.8389, 0.6588], ["O", 0.0698, 0.9993, 0.7381], ["O", 0.2364, 0.1766, 0.5699], ["Al", 0.848, 0.2886, 0.7482], ["Al", 0.6102, 0.1243, 0.9231], ["O", 0.7109, 0.6485, 0.763], ["O", 0.6366, 0.5058, 0.8219], ["O", 0.0069, 0.2308, 0.565], ["O", 0.5207, 0.2131, 0.9503], ["Al", 0.4964, 0.693, 0.6002], ["O", 0.8487, 0.6947, 0.9222], ["Al", 0.2304, 0.8145, 0.6096], ["Tm", 0.6137, 0.0139, 0.6243], ["Al", 0.3817, 0.9698, 0.6848], ["Al", 0.4068, 0.7136, 0.9015], ["Al", 0.7174, 0.6284, 0.938], ["Al", 0.1208, 0.1816, 0.5313], ["Al", 0.1208, 0.9224, 0.5479], ["Tm", 0.7411, 0.7991, 0.8132], ["Al", 0.2215, 0.2579, 0.8734], ["Tm", 0.5131, 0.5954, 0.7864], ["O", 0.4892, 0.2628, 0.5359], ["O", 0.1736, 0.9744, 0.8091], ["O", 0.204, 0.4376, 0.6133], ["Al", 0.9383, 0.6435, 0.8793], ["O", 0.016, 0.5797, 0.4889], ["O", 0.1218, 0.3405, 0.6832], ["Al", 0.3813, 0.444, 0.9239], ["O", 0.0794, 0.7539, 0.7787], ["O", 0.6841, 0.7673, 0.502], ["O", 0.872, 0.5245, 0.7477], ["Tm", 0.4536, 0.9013, 0.5392], ["O", 0.7595, 0.4794, 0.9445], ["O", 0.2608, 0.6933, 0.4904], ["O", 0.6282, 0.6201, 0.5842], ["Al", 0.3327, 0.6384, 0.5421], ["O", 0.1829, 0.593, 0.5487], ["Al", 0.0373, 0.7009, 0.6694], ["O", 0.1169, 0.6922, 0.622], ["Al", 0.3889, 0.1957, 0.5745], ["O", 0.5737, 0.2273, 0.826], ["Al", 0.8285, 0.1255, 0.6781], ["O", 0.3706, 0.3083, 0.7065], ["O", 0.3148, 0.9999, 0.7347], ["O", 0.8249, 0.7794, 0.6067], ["O", 0.9741, 0.5118, 0.5769], ["O", 0.7697, 0.9805, 0.6652], ["O", 0.3855, 0.453, 0.8135], ["O", 0.0143, 0.7882, 0.8871], ["O", 0.8697, 0.8931, 0.4777], ["O", 0.0398, 0.798, 0.5283], ["O", 0.7088, 0.0683, 0.5686], ["O", 0.6163, 0.6214, 0.8979], ["O", 0.9643, 0.1334, 0.6492], ["Al", 0.4509, 0.3272, 0.8387], ["Al", 0.5909, 0.7557, 0.7224], ["Al", 0.0553, 0.0899, 0.9255], ["O", 0.1708, 0.2631, 0.4903], ["O", 0.9814, 0.4944, 0.8966], ["Tm", 0.8001, 0.5747, 0.6094], ["Al", 0.0426, 0.8979, 0.7805], ["O", 0.9917, 0.3151, 0.7605], ["Al", 0.7278, 0.2746, 0.8353], ["O", 0.8492, 0.6335, 0.833], ["O", 0.535, 0.8467, 0.6034], ["O", 0.1234, 0.3381, 0.841], ["Al", 0.1957, 0.062, 0.7617], ["O", 0.4963, 0.4018, 0.8875], ["O", 0.7651, 0.3567, 0.7884], ["O", 0.7207, 0.1903, 0.6435], ["O", 0.8018, 0.6063, 0.5351], ["O", 0.5593, 0.7862, 0.7797], ["Al", 0.304, 0.5869, 0.8271], ["O", 0.2721, 0.8936, 0.6557], ["Tm", 0.3864, 0.8567, 0.7712], ["Al", 0.5488, 0.5066, 0.6781], ["O", 0.1663, 0.1246, 0.8892], ["Al", 0.7262, 0.3485, 0.6575], ["O", 0.3926, 0.8913, 0.47], ["O", 0.7401, 0.8617, 0.8821], ["O", 0.7186, 0.1732, 0.8895], ["O", 0.7621, 0.3863, 0.8744], ["O", 0.7245, 0.2354, 0.515], ["O", 0.5762, 0.3506, 0.6758], ["O", 0.9518, 0.2386, 0.9075], ["Al", 0.1437, 0.8059, 0.9212], ["Tm", 0.2888, 0.9957, 0.8632], ["O", 0.4803, 0.072, 0.5737], ["O", 0.902, 0.3564, 0.9773], ["O", 0.4731, 0.0894, 0.6657], ["O", 0.5732, 0.5098, 0.497], ["O", 0.1249, 0.6288, 0.7057], ["Tm", 0.1173, 0.2512, 0.6239], ["O", 0.9302, 0.011, 0.9033], ["Al", 0.1219, 0.3406, 0.7855], ["Al", 0.8812, 0.8555, 0.9129], ["Al", 0.4597, 0.2472, 0.669], ["O", 0.3793, 0.3919, 0.9777], ["O", 0.4766, 0.704, 0.5353], ["Al", 0.3593, 0.4488, 0.6093], ["O", 0.459, 0.546, 0.6357], ["O", 0.1448, 0.4867, 0.7692], ["O", 0.6734, 0.0006, 0.9513], ["Al", 0.5525, 0.065, 0.8303], ["O", 0.1752, 0.5885, 0.8557], ["O", 0.3655, 0.5932, 0.9323], ["Tm", 0.8245, 0.2159, 0.5808], ["O", 0.2033, 0.2181, 0.7622], ["O", 0.7759, 0.385, 0.6054], ["Al", 0.6274, 0.6358, 0.5276], ["O", 0.3378, 0.6998, 0.5963], ["O", 0.0967, 0.9251, 0.602], ["O", 0.1072, 0.7117, 0.9627], ["O", 0.4227, 0.9897, 0.8166], ["O", 0.8165, 0.1325, 0.7379], ["Al", 0.7904, 0.6094, 0.71], ["O", 0.0756, 0.035, 0.5117], ["O", 0.4816, 0.8611, 0.7076], ["O", 0.7277, 0.7539, 0.6928], ["O", 0.8445, 0.1602, 0.8253], ["O", 0.3524, 0.213, 0.8516], ["O", 0.9147, 0.6016, 0.6697], ["O", 0.1417, 0.9556, 0.9432], ["O", 0.884, 0.8742, 0.9717], ["O", 0.2399, 0.3857, 0.906], ["Al", 0.2309, 0.2547, 0.7066], ["O", 0.213, 0.1373, 0.6695], ["Al", 0.162, 0.6405, 0.7588], ["O", 0.3915, 0.395, 0.4678], ["Al", 0.4663, 0.4056, 0.5174], ["Al", 0.1176, 0.6762, 0.5098], ["O", 0.7055, 0.5224, 0.6719], ["O", 0.8889, 0.9178, 0.7932], ["O", 0.5215, 0.6104, 0.7182], ["Al", 0.1231, 0.4616, 0.877], ["O", 0.6601, 0.6606, 0.9869], ["O", 0.8415, 0.3237, 0.6942], ["Al", 0.8642, 0.1353, 0.8805], ["Al", 0.8748, 0.3826, 0.9185], ["Al", 0.6322, 0.4828, 0.8766], ["O", 0.971, 0.8368, 0.6781], ["O", 0.4041, 0.2965, 0.6175], ["Tm", 0.0906, 0.9903, 0.6668], ["Al", 0.9167, 0.5069, 0.5245], ["O", 0.4224, 0.6726, 0.8478], ["O", 0.5571, 0.034, 0.4963], ["O", 0.0875, 0.1464, 0.9771], ["Tm", 0.8467, 0.7985, 0.5406], ["O", 0.5067, 0.8064, 0.9348], ["Al", 0.6145, 0.9006, 0.9118], ["Al", 0.7812, 0.5267, 0.7944], ["O", 0.5379, 0.0215, 0.8865], ["O", 0.3096, 0.6702, 0.7775], ["Al", 0.8094, 0.0514, 0.786]]}, "structure_after_r2scan": {"lattice_angstrom": [[11.336, 0.0, 0.0], [0.0, 11.336, 0.0], [0.0, 0.0, 31.604]], "sites_fractional": [["Ga", 0.9865, 0.9761, 0.4591], ["Ga", 0.2616, 0.2849, 0.4475], ["Ga", 0.9693, 0.484, 0.4397], ["Ga", 0.2904, 0.7719, 0.4442], ["Ga", 0.4831, 0.992, 0.4453], ["Ga", 0.7735, 0.2695, 0.4643], ["Ga", 0.5007, 0.4834, 0.4405], ["Ga", 0.7468, 0.7917, 0.4508], ["As", 0.1252, 0.3864, 0.4007], ["As", 0.3687, 0.1342, 0.4053], ["As", 0.1239, 0.8722, 0.4084], ["As", 0.3892, 0.6282, 0.4003], ["As", 0.6405, 0.361, 0.4052], ["As", 0.8839, 0.13, 0.4139], ["As", 0.6229, 0.8884, 0.4004], ["As", 0.8558, 0.6353, 0.4045], ["Ga", 0.0009, 0.2481, 0.3608], ["Ga", 0.2464, 0.0014, 0.361], ["Ga", 0.9987, 0.7487, 0.3607], ["Ga", 0.2536, 0.5071, 0.3572], ["Ga", 0.5019, 0.248, 0.3597], ["Ga", 0.7596, 0.0118, 0.3609], ["Ga", 0.5082, 0.7547, 0.3564], ["Ga", 0.7473, 0.4996, 0.3587], ["As", 0.125, 0.125, 0.3139], ["As", 0.375, 0.375, 0.3139], ["As", 0.125, 0.625, 0.3139], ["As", 0.375, 0.875, 0.3139], ["As", 0.625, 0.125, 0.3139], ["As", 0.875, 0.375, 0.3139], ["As", 0.625, 0.625, 0.3139], ["As", 0.875, 0.875, 0.3139], ["Ga", 0.0, 0.0, 0.269], ["Ga", 0.25, 0.25, 0.269], ["Ga", 0.0, 0.5, 0.269], ["Ga", 0.25, 0.75, 0.269], ["Ga", 0.5, 0.0, 0.269], ["Ga", 0.75, 0.25, 0.269], ["Ga", 0.5, 0.5, 0.269], ["Ga", 0.75, 0.75, 0.269], ["As", 0.125, 0.375, 0.2242], ["As", 0.375, 0.125, 0.2242], ["As", 0.125, 0.875, 0.2242], ["As", 0.375, 0.625, 0.2242], ["As", 0.625, 0.375, 0.2242], ["As", 0.875, 0.125, 0.2242], ["As", 0.625, 0.875, 0.2242], ["As", 0.875, 0.625, 0.2242], ["Ga", 0.0, 0.25, 0.1793], ["Ga", 0.25, 0.0, 0.1793], ["Ga", 0.0, 0.75, 0.1793], ["Ga", 0.25, 0.5, 0.1793], ["Ga", 0.5, 0.25, 0.1793], ["Ga", 0.75, 0.0, 0.1793], ["Ga", 0.5, 0.75, 0.1793], ["Ga", 0.75, 0.5, 0.1793], ["As", 0.125, 0.125, 0.1345], ["As", 0.375, 0.375, 0.1345], ["As", 0.125, 0.625, 0.1345], ["As", 0.375, 0.875, 0.1345], ["As", 0.625, 0.125, 0.1345], ["As", 0.875, 0.375, 0.1345], ["As", 0.625, 0.625, 0.1345], ["As", 0.875, 0.875, 0.1345], ["Ga", 0.9957, 0.0023, 0.0912], ["Ga", 0.2503, 0.2502, 0.0873], ["Ga", 0.0067, 0.4986, 0.0885], ["Ga", 0.2491, 0.7527, 0.0895], ["Ga", 0.4939, 0.0046, 0.0878], ["Ga", 0.7476, 0.2454, 0.0898], ["Ga", 0.5037, 0.5002, 0.0883], ["Ga", 0.7512, 0.7435, 0.0885], ["As", 0.1386, 0.3868, 0.0407], ["As", 0.3544, 0.1115, 0.0389], ["As", 0.1079, 0.8673, 0.0477], ["As", 0.3861, 0.6414, 0.043], ["As", 0.622, 0.3642, 0.0439], ["As", 0.8693, 0.1167, 0.0438], ["As", 0.6263, 0.8766, 0.0459], ["As", 0.8742, 0.61, 0.0431], ["Ga", 0.005, 0.2479, 0.0067], ["Ga", 0.1812, 0.0042, 0.9963], ["Ga", 0.9889, 0.7438, 0.9993], ["Ga", 0.289, 0.5132, 0.9946], ["Ga", 0.4734, 0.2567, 0.0014], ["Ga", 0.7726, 0.958, 0.9984], ["Ga", 0.5313, 0.7413, 0.9967], ["Ga", 0.7862, 0.4449, 0.0027], ["Al", 0.106, 0.5365, 0.594], ["O", 0.2598, 0.8641, 0.5549], ["Tm", 0.0065, 0.4415, 0.7125], ["O", 0.8767, 0.3929, 0.4801], ["O", 0.6643, 0.9726, 0.8054], ["O", 0.3778, 0.4691, 0.5536], ["Al", 0.5998, 0.1213, 0.5329], ["O", 0.279, 0.7939, 0.8976], ["Al", 0.8135, 0.8183, 0.6603], ["O", 0.0597, 0.9769, 0.7383], ["O", 0.2307, 0.1595, 0.5672], ["Al", 0.8363, 0.2645, 0.7495], ["Al", 0.6047, 0.1038, 0.9238], ["O", 0.6987, 0.6208, 0.765], ["O", 0.6275, 0.4852, 0.8243], ["O", 0.0012, 0.2149, 0.5635], ["O", 0.5255, 0.1973, 0.9528], ["Al", 0.4858, 0.6744, 0.5997], ["O", 0.8358, 0.6726, 0.922], ["Al", 0.2191, 0.7953, 0.6091], ["Tm", 0.6037, 0.9947, 0.6244], ["Al", 0.3667, 0.952, 0.6842], ["Al", 0.4024, 0.686, 0.9042], ["Al", 0.7054, 0.6073, 0.9397], ["Al", 0.114, 0.1668, 0.5294], ["Al", 0.1121, 0.907, 0.5474], ["Tm", 0.7308, 0.7751, 0.8125], ["Al", 0.2113, 0.2328, 0.872], ["Tm", 0.5057, 0.5713, 0.7857], ["O", 0.4835, 0.2462, 0.535], ["O", 0.1663, 0.9495, 0.809], ["O", 0.194, 0.4198, 0.6118], ["Al", 0.9282, 0.6202, 0.8804], ["O", 0.006, 0.5677, 0.4885], ["O", 0.1093, 0.3181, 0.6821], ["Al", 0.3729, 0.4129, 0.9235], ["O", 0.077, 0.7318, 0.7779], ["O", 0.6752, 0.7542, 0.5022], ["O", 0.8598, 0.4996, 0.7482], ["Tm", 0.4456, 0.8844, 0.5383], ["O", 0.7522, 0.4599, 0.9456], ["O", 0.2518, 0.6784, 0.4893], ["O", 0.6176, 0.6014, 0.5841], ["Al", 0.3231, 0.6216, 0.5409], ["O", 0.1728, 0.5783, 0.5479], ["Al", 0.027, 0.6793, 0.6697], ["O", 0.1057, 0.6736, 0.6219], ["Al", 0.3829, 0.1784, 0.5729], ["O", 0.5646, 0.2021, 0.8257], ["Al", 0.8156, 0.1094, 0.6789], ["O", 0.3559, 0.286, 0.7056], ["O", 0.305, 0.9817, 0.735], ["O", 0.8137, 0.7598, 0.6082], ["O", 0.9638, 0.4954, 0.5763], ["O", 0.7604, 0.9608, 0.6662], ["O", 0.378, 0.4278, 0.8133], ["O", 0.0072, 0.7626, 0.8893], ["O", 0.8618, 0.8833, 0.4776], ["O", 0.0296, 0.7839, 0.5278], ["O", 0.7035, 0.0465, 0.5684], ["O", 0.5934, 0.5906, 0.9034], ["O", 0.948, 0.1163, 0.6464], ["Al", 0.4415, 0.3007, 0.8379], ["Al", 0.5745, 0.7381, 0.7207], ["Al", 0.0461, 0.0698, 0.9255], ["O", 0.1596, 0.2473, 0.4874], ["O", 0.9729, 0.4716, 0.8969], ["Tm", 0.7902, 0.5543, 0.6095], ["Al", 0.0344, 0.874, 0.7803], ["O", 0.9805, 0.2929, 0.7602], ["Al", 0.7182, 0.2496, 0.8367], ["O", 0.8402, 0.6104, 0.834], ["O", 0.5252, 0.8276, 0.603], ["O", 0.113, 0.3153, 0.8407], ["Al", 0.1847, 0.04, 0.7621], ["O", 0.4854, 0.3739, 0.8871], ["O", 0.7553, 0.3332, 0.7902], ["O", 0.7049, 0.1686, 0.6438], ["O", 0.792, 0.5919, 0.5354], ["O", 0.547, 0.7642, 0.7779], ["Al", 0.2979, 0.5617, 0.828], ["O", 0.2564, 0.8742, 0.6558], ["Tm", 0.3732, 0.8354, 0.771], ["Al", 0.5373, 0.4872, 0.677], ["O", 0.1551, 0.101, 0.888], ["Al", 0.7125, 0.3268, 0.658], ["O", 0.3836, 0.8812, 0.4693], ["O", 0.7299, 0.8379, 0.8822], ["O", 0.71, 0.1481, 0.8881], ["O", 0.7518, 0.3622, 0.8761], ["O", 0.7205, 0.2178, 0.5152], ["O", 0.562, 0.3312, 0.6755], ["O", 0.941, 0.2142, 0.9087], ["Al", 0.138, 0.7827, 0.9225], ["Tm", 0.2796, 0.9704, 0.8644], ["O", 0.475, 0.0555, 0.5733], ["O", 0.9018, 0.3425, 0.9773], ["O", 0.4596, 0.0699, 0.665], ["O", 0.5678, 0.494, 0.4969], ["O", 0.1163, 0.606, 0.7053], ["Tm", 0.1122, 0.2331, 0.6219], ["O", 0.9227, 0.9871, 0.9031], ["Al", 0.1105, 0.3176, 0.7853], ["Al", 0.8721, 0.8325, 0.9134], ["Al", 0.446, 0.2272, 0.6682], ["O", 0.3788, 0.3774, 0.9778], ["O", 0.4673, 0.6868, 0.5342], ["Al", 0.3491, 0.4307, 0.608], ["O", 0.4478, 0.527, 0.6347], ["O", 0.1348, 0.4626, 0.7684], ["O", 0.6703, 0.98, 0.9512], ["Al", 0.5439, 0.04, 0.8311], ["O", 0.1692, 0.5629, 0.8562], ["O", 0.3441, 0.5646, 0.9362], ["Tm", 0.8213, 0.1918, 0.5835], ["O", 0.1905, 0.1956, 0.7617], ["O", 0.7686, 0.3631, 0.6069], ["Al", 0.6202, 0.6204, 0.5277], ["O", 0.3275, 0.6818, 0.5955], ["O", 0.0838, 0.9081, 0.6012], ["O", 0.1078, 0.6905, 0.9653], ["O", 0.4148, 0.9624, 0.8179], ["O", 0.8063, 0.1081, 0.7389], ["Al", 0.7772, 0.5867, 0.7116], ["O", 0.0692, 0.02, 0.5109], ["O", 0.4665, 0.8421, 0.7063], ["O", 0.7169, 0.7333, 0.695], ["O", 0.8378, 0.136, 0.8252], ["O", 0.3421, 0.187, 0.8507], ["O", 0.9033, 0.5808, 0.6704], ["O", 0.1357, 0.935, 0.9428], ["O", 0.8812, 0.8553, 0.9719], ["O", 0.231, 0.3586, 0.9057], ["Al", 0.217, 0.2319, 0.706], ["O", 0.2002, 0.1157, 0.6684], ["Al", 0.1563, 0.6155, 0.7582], ["O", 0.3859, 0.3833, 0.4669], ["Al", 0.4604, 0.3896, 0.5167], ["Al", 0.1086, 0.663, 0.5091], ["O", 0.6945, 0.5007, 0.6723], ["O", 0.8807, 0.8921, 0.7932], ["O", 0.5105, 0.5913, 0.7169], ["Al", 0.114, 0.4373, 0.8772], ["O", 0.6576, 0.6499, 0.9887], ["O", 0.8253, 0.2952, 0.6952], ["Al", 0.8564, 0.1108, 0.8803], ["Al", 0.8663, 0.361, 0.9195], ["Al", 0.6213, 0.4573, 0.8786], ["O", 0.9607, 0.8149, 0.679], ["O", 0.3929, 0.2781, 0.6164], ["Tm", 0.075, 0.9711, 0.6658], ["Al", 0.907, 0.4936, 0.5238], ["O", 0.4148, 0.6435, 0.8505], ["O", 0.5515, 0.0175, 0.4962], ["O", 0.0853, 0.1299, 0.9762], ["Tm", 0.836, 0.7871, 0.5418], ["O", 0.4997, 0.7853, 0.9364], ["Al", 0.6067, 0.88, 0.9127], ["Al", 0.7716, 0.5017, 0.796], ["O", 0.5288, 0.001, 0.8879], ["O", 0.3033, 0.6436, 0.7783], ["Al", 0.8009, 0.0264, 0.7866]]}, "definitions": "The barrier for holes is the channel's valence edge less the insulator's, and that for electrons is the insulator's conduction edge less the channel's. By our own rule, the glass's valence edge passes over one filled level for every 20 anions, which in oxides usually puts it 0.2 to 0.7 eV under the highest, and with nitrogen can put it further. Its conduction edge passes over up to as many empty levels that are spread over fewer than ten atoms.", "run_times": ["r²SCAN and HSE06 on the channel's crystal in our DFT code (8 atoms): 46 s on 16 vCPUs (Intel Xeon).", "melt, quench and vibrations of the glass with PET-MAD, 6 runs (115 atoms): 1,671 to 4,389 s each on 4 vCPUs (AMD EPYC, Intel Xeon).", "r²SCAN relaxation of the glass in our DFT code, 6 runs (115 atoms): 148 to 397 s each on 16 vCPUs (AMD EPYC, Intel Xeon).", "levels of the glass in our DFT code, once with HSE06 and twice with dielectric-dependent PBE0, 6 runs (115 atoms): 189 to 371 s each on 16 vCPUs (AMD EPYC, Intel Xeon).", "melt and quench of the insulator on the channel with PET-MAD, 10 runs (250 atoms): 605 to 2,055 s each on 16 vCPUs (AMD EPYC, Intel Xeon).", "r²SCAN relaxation of the stack in our DFT code, 10 runs (250 atoms): 221 to 804 s each on 16 vCPUs (AMD EPYC, Intel Xeon)."]}